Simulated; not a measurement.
{"formula": "Sc3Ru2Cu", "space_group": "Cmmm", "property": "relaxed structure and formation energy", "method": {"name": "r²SCAN", "program": "dft", "known_error": "On alloys and other crystals with few anions or none in our tests, it missed measured formation enthalpies by 0.05 eV per atom and volumes by 1.5% on average. Its competing phases and elements may have used any of our builds. Put on one zero, their energies agreed within 0.13 meV per atom in nine of ten, but about one magnetic run in fifty ended in another state."}, "notes": ["A learned potential took the relaxation's first steps, and DFT finished it. No distortion of lower symmetry was looked for, except any that an order of spins or orbitals brings, so the crystal may be unstable against one.", "The hull is built from a list of measured and predicted phases of these elements, in the same method. Most of those were relaxed by a learned potential and then loosely by DFT, which in a few left the potential's cell as it was.", "In our tests the cohesive energies of 22 transition metals missed by 0.4 eV per atom on average, and a compound carries its elements' errors in proportion.", "The states at the Fermi level are averaged over about 0.1 eV.", "A label such as Sc1 counts that element's sites, in the structure's order.", "The formation energy is relative to hcp Sc (ferromagnetic in r²SCAN, unlike the real metal; the moments lower that metal by about 40 meV per Sc atom), hcp Ru and fcc Cu."], "caution": "Some of these results are doubtful; see the notes after them.", "values": {"formation_energy_eV_per_atom": -0.531, "energy_above_hull_meV_per_atom": 3, "cohesive_energy_eV_per_atom": 5.29, "band_gap_eV": 0.0, "states_at_fermi_level_per_eV_per_atom": 0.41, "unenhanced_sommerfeld_coefficient_mJ_per_K2_per_mol_of_atoms": 0.96, "density_g_per_cm3": 6.74, "volume_Å3_per_atom": 16.46, "magnetic_order": "none", "dimensions_of_bonding": 3, "is_polar": false, "nearest_neighbours_Å": {"Sc–Ru": 2.74, "Sc–Cu": 2.78}, "neighbours": {"Sc1": "4 Ru at 2.74 Å, 4 Cu at 2.78 Å and 6 Sc (4 at 3.23 and 2 at 3.24 Å)", "Sc2": "6 Ru (2 at 2.75 and 4 at 2.79 Å), 2 Cu at 2.82 Å and 6 Sc (2 at 3.10, 2 at 3.23 and 2 at 3.24 Å)", "Ru": "8 Sc (2 at 2.74, 2 at 2.75 and 4 at 2.79 Å), 2 Cu at 3.16 Å and 4 Ru at 3.24 Å", "Cu": "8 Sc (4 at 2.78 and 4 at 2.82 Å), 4 Ru at 3.16 Å and 2 Cu at 3.24 Å"}, "lowest_mixture_of_other_formulas": [{"formula": "Sc4Ru3Cu", "space_group": "P4/mmm", "share_of_atoms": 0.667, "formation_energy_eV_per_atom": -0.557, "structure_is_from": "Alexandria"}, {"formula": "Sc2RuCu", "space_group": "P4/mmm", "share_of_atoms": 0.333, "formation_energy_eV_per_atom": -0.488, "structure_is_from": "OQMD"}], "energy_above_that_mixture_meV_per_atom": 3}, "structure": {"cell": {"a": 4.526, "b": 13.454, "c": 3.244}, "sites": [["Sc", "2a", 0, 0, 0], ["Sc", "4i", 0, 0.3285, 0], ["Ru", "4j", 0, 0.1638, 0.5], ["Cu", "2c", 0.5, 0, 0.5]], "relaxed_in": "r²SCAN", "before_relaxation": {"source": "a guess, made by putting other elements into another crystal's structure, and relaxing or resizing it with learned potentials", "space_group": "Cmmm", "cell": {"a": 4.524, "b": 13.438, "c": 3.243}, "sites": [["Sc", "2a", 0, 0, 0], ["Sc", "4i", 0, 0.329, 0], ["Ru", "4j", 0, 0.1632, 0.5], ["Cu", "2c", 0.5, 0, 0.5]]}}, "notes_on_the_results": {"notes": ["Another structure of this formula, one from OQMD in space group P4/mmm, lies 1 meV per atom below the crystal, which counts as a tie, and has nearly the same volume.", "The relaxed crystal is itself among the listed phases, one built by analogy with a form of Ru₂CuAl₃.", "No lower state came from starting with parallel spins."]}, "run_times": {"relaxation_and_ground_state": ["The learned potential PET-MAD, first guess at the structure, which DFT may not use (6 atoms): 27 s on 4 vCPUs (AMD EPYC).", "r²SCAN single point, 5 runs (6 atoms): from 9 s (320 k-points, light settings) to 21 s (936 k-points) on 4 vCPUs (Intel Xeon), summing to 75 s.", "r²SCAN relaxation (6 atoms, 384 k-points, 5 steps): 23 s on 4 vCPUs (Intel Xeon).", "r²SCAN relaxation (6 atoms, 936 k-points, 4 steps): 12 s on 16 vCPUs (Intel Xeon).", "r²SCAN single point with band energies (6 atoms, 432 k-points, bands at 359 k-points): 13 s on 16 vCPUs (Intel Xeon).", "Together these used 15 vCPU-minutes."]}}